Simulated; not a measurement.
{"material": "Pd₂In with Co on 2 of 16 Pd sites and Sb on 4 of 8 In sites", "family": "alloyed compounds of solder joints and wire bonds", "design": {"compound": "Pd2In", "pad_additive": "Co", "pad_percent": 10, "solder_additive": "Sb", "solder_percent": 50}, "formula": "Pd7CoIn2Sb2", "started_from": "a structure of the plain compound from a list of calculated crystals, which a learned potential may have relaxed", "space_group_of_that_start": "Pnma", "method": "r²SCAN, at 0 K, with the cell and atoms relaxed and without spin–orbit coupling", "check_against_measurements": {"summary": "For plain compounds the change of volume passed its check against diffraction, where differences between two missed by 1.6 percentage points (root mean square, 106 crystals), or 2.1 for those of Fe and Co (19). So did an additive's effect on it in alloys without Fe or Co, missing by 0.8 in 10 series. The heat was compared with calorimetry on 52 crystals, and on 11 additions, whose effects it missed by 3.7 kJ for each mole of atoms, against a bar of 2.5, and the energy above rivals is unchecked.", "properties": {"change of volume": {"bar": "missed, with an error in an additive's effect of 1.01 percentage points in alloys with Fe or Co, the only ones that missed, against a bar of 1 and 1.7 for predicting no change", "least_change_taken_as_resolved": "2.2 percentage points"}, "heat of reaction": {"bar": "missed, with an error in a change of 11 kJ for each mole of atoms, against a bar of 8 and 27 for predicting no change", "least_change_taken_as_resolved": "11.1 kJ/mol of atoms"}}}, "warnings": "The compound is in the lowest of the ordered structures that were tried, which isn't always the one that is known, and it may form only when hot or under pressure. Most measured compounds of Cu, Ni, Fe and Co give out more heat than is calculated, so a positive heat needn't mean that one doesn't form. The rivals are the elements and a list of binary compounds, calculated in the same way, with no solid solutions or ternary compounds. Phonons aren't tested.", "volume_change_on_forming_from_the_solid_elements_percent": -13.47, "heat_of_formation_kJ_per_mole_of_atoms": -39.24, "energy_above_its_rivals_kJ_per_mole_of_atoms": 6.64, "rivals_lowest_mixture_by_shares_of_the_atoms": {"Co": 0.083, "Pd2Sb": 0.417, "Pd5In3": 0.444, "PdSb": 0.056}, "largest_move_of_an_atom_on_relaxing_angstrom": 0.3, "largest_strain_of_the_cells_shape_percent": 3.2, "passes_the_test_of_stability": false, "test_of_stability": "On relaxing, no atom moves by over 0.6 Å and the cell's shape strains by at most 12%. The crystal also lies at most 5 kJ for each mole of atoms above its rivals, or, if the compound without additives already lies above its own rivals, at most 5 kJ more than that.", "volume_cubic_angstrom_per_atom": 16.645, "density_g_per_cm3": 10.617, "structure_before_relaxing": {"cell_angstrom": [[7.0585, 0.0, 0.0], [-2.0356, 6.7586, 0.0], [-2.5114, -3.3793, 8.2916]], "symbols": ["In", "In", "In", "Sb", "Pd", "Co", "Pd", "Pd", "Pd", "Pd", "Pd", "Pd", "Sb", "In", "Sb", "Sb", "Pd", "Pd", "Pd", "Pd", "Pd", "Pd", "Pd", "Co"], "fractional_positions": [[0.2631, 0.58694, 0.10003], [0.2369, 0.91306, 0.89997], [0.16306, 0.9869, 0.39997], [0.33694, 0.5131, 0.60003], [0.54549, 0.97373, 0.76922], [0.95451, 0.52627, 0.23078], [0.27627, 0.20451, 0.73078], [0.22373, 0.29549, 0.26922], [0.51064, 0.66653, 0.92717], [0.98936, 0.83347, 0.07283], [0.08347, 0.73936, 0.57283], [0.41653, 0.76064, 0.42717], [0.7631, 0.08694, 0.10003], [0.7369, 0.41306, 0.89997], [0.66306, 0.4869, 0.39997], [0.83694, 0.0131, 0.60003], [0.04549, 0.47373, 0.76922], [0.45451, 0.02627, 0.23078], [0.77627, 0.70451, 0.73078], [0.72373, 0.79549, 0.26922], [0.01064, 0.16653, 0.92717], [0.48936, 0.33347, 0.07283], [0.58347, 0.23936, 0.57283], [0.91653, 0.26064, 0.42717]]}, "structure_after_relaxing": {"cell_angstrom": [[7.1947, 0.1296, -0.0032], [-1.9504, 6.8128, 0.0498], [-2.6242, -3.4119, 8.0852]], "symbols": ["In", "In", "In", "Sb", "Pd", "Co", "Pd", "Pd", "Pd", "Pd", "Pd", "Pd", "Sb", "In", "Sb", "Sb", "Pd", "Pd", "Pd", "Pd", "Pd", "Pd", "Pd", "Co"], "fractional_positions": [[0.2583, 0.58348, 0.10686], [0.22066, 0.92316, 0.89325], [0.18681, 0.96089, 0.38841], [0.32279, 0.53035, 0.60986], [0.53985, 0.99498, 0.79036], [0.94744, 0.49113, 0.22862], [0.25657, 0.20645, 0.70767], [0.23631, 0.30072, 0.28911], [0.50274, 0.68196, 0.94053], [0.99151, 0.81628, 0.0607], [0.06239, 0.73358, 0.55743], [0.45326, 0.75566, 0.44254], [0.78612, 0.07477, 0.1141], [0.72252, 0.42189, 0.89706], [0.66565, 0.4624, 0.38528], [0.84224, 0.03914, 0.60375], [0.03475, 0.48889, 0.77486], [0.46808, 0.01066, 0.21753], [0.751, 0.70785, 0.70944], [0.76142, 0.79214, 0.28652], [-0.00407, 0.17797, 0.93363], [0.48182, 0.3292, 0.06244], [0.58, 0.24176, 0.56476], [0.93188, 0.27471, 0.43528]]}, "additives_sites": "One ordered arrangement, the lowest that the learned potential PET-MAD found on relaxing candidates. It also gave the starting volume.", "moments_from_a_parallel_start_bohr_magnetons": [-0.01, -0.0, -0.0, 0.0, 0.01, 1.81, 0.01, 0.02, -0.01, 0.01, 0.02, 0.0, -0.0, -0.01, -0.0, -0.0, 0.01, -0.01, 0.01, 0.04, 0.01, 0.02, 0.02, 1.64], "run_times": ["search of arrangements with the learned potential PET-MAD (24 atoms): 90 s on 16 vCPUs (AMD EPYC).", "r²SCAN relaxation of the cell (24 atoms): 5,190 s on 16 vCPUs (AMD EPYC).", "r²SCAN relaxation of the cell (24 atoms): 5,108 s on 60 vCPUs (AMD EPYC)."]}